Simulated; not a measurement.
{"formula": "Ta4Sn", "space_group": "C2/m", "property": "Bader charges", "method": {"name": "r²SCAN, with Bader's analysis of the density", "program": "our DFT code", "known_error": "In our tests on over 100 crystals, our DFT code's and VASP's mean charges of an element differed by 0.01 e in the median, and by about 0.3 e at most, in perchlorates, where our DFT code's match a calculation with all the electrons."}, "notes": ["Sites are numbered by element in the order of the structure's list, and are given only where an element's atoms differ by 0.05 e or more.", "A Bader charge is not an oxidation state: in a salt it's usually smaller, and in an alloy it also counts how the atoms share the space.", "Our own script averages the atoms' charges, and gives any maximum of the density on a bond between two like atoms of a non-metal or metalloid to those atoms.", "Electrons between the atoms, as in an electride, count as an atom's unless the density has a maximum there.", "The values leave out spin–orbit coupling.", "The remaining notes are on the crystal's structure and ground state.", "r²SCAN puts grey tin, the reference for Sn, about 0.1 eV per atom too far below white tin, the metal (against the real difference in Mehl et al., arXiv:2010.07168). So a metal's formation energy can be about 0.1 eV too high for each Sn atom, as our fit to measured intermetallics also finds, with a wide scatter. That changes its energy above the hull only where elemental Sn is a competing phase."], "structure": {"cell": {"a": 13.611, "b": 4.742, "c": 2.933, "beta": 98.52}, "sites": [["Ta", "4i", 0.2052, 0, 0.8054], ["Ta", "4i", 0.3962, 0, 0.598], ["Sn", "2a", 0, 0, 0]], "relaxed_in": "r²SCAN", "starting_structure": "a calculated one from the Alexandria database"}, "values": {"mean_charges_e": {"Ta": 0.16, "Sn": -0.63}, "charges_of_unlike_sites_e": {"Ta1": 0.19, "Ta2": 0.12}, "mean_basin_volumes_Å3": {"Ta": 18.0, "Sn": 21.6}}, "ground_state": {"method": "r²SCAN", "program": "our DFT code", "energy_above_hull_meV_per_atom": 127, "magnetic_order": "none"}, "run_times": {"this_property": ["Our DFT code, r²SCAN single point with Bader charges (5 atoms, 1,008 k-points): 35 s on 4 vCPUs (AMD EPYC)."]}}